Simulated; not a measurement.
{"reaction": "InMe2(OiPr) → InMe2(OH) + propene", "what": "Loss of an alkene from OiPr in isopropoxodimethylindium, in the gas", "ligands": {"Me": "methyl", "OiPr": "isopropoxo", "OH": "hydroxo"}, "about": "Each species is calculated as one uncharged molecule in vacuum, in its lowest form found, whatever its form in a real solid, liquid or vapour. Molecules are chosen to fill series, and some have never been made.", "series": ["Loss of an alkene from OiPr in MMe2(OiPr), in the gas", "Loss of an alkene from X in InMe2X, in the gas", "Loss of an alkene from OiPr in In(OiPr)Z2, in the gas"], "method": {"program": "The DFT code, in Gaussian basis sets, with all electrons and scalar relativity (X2C).", "structures": "Shapes, conformers and spins were searched with the learned potential OrbMol-v2. The lowest few of each spin were then relaxed in PBE0-D3(BJ), which also gave the harmonic vibrations. That used x2c-TZVPPall on C and H, and the energies' basis on other atoms.", "energies": "Single points on those structures, each with a search for lower electronic states, in x2c-TZVPPall (quadruple zeta from K on) with added diffuse functions, and with no counterpoise correction. Open shells are unrestricted, and so is a singlet where that lowers it. Each species has the spin that is lowest in ωB97M-V, which is the main method. ωB97M(2) is a double hybrid.", "CCSD(T)": "On restricted Hartree–Fock orbitals, in x2c-TZVPPall, plus MP2's change on going to x2c-QZVPPall with added diffuse functions. Hf to Hg instead have cc-pwCVTZ-PP and cc-pwCVQZ-PP, with core potentials. The valence is correlated, with any shells just under it, and the rest is frozen. It isn't extrapolated to a complete basis.", "thermal_terms": "An ideal gas at 1 bar, of rigid rotors with PBE0-D3(BJ)'s unscaled harmonic vibrations. The entropy of modes under about 100 cm⁻¹ is damped by Grimme's formula. Only one conformer counts, so entropies and free energies of floppy molecules are rough. All the methods share these terms, and the spin–orbit shift.", "charges_and_bond_orders": "Intrinsic charges and spin populations come from the DFT code's own form of intrinsic atomic orbitals, and bond orders are Wiberg–Mayer indices in similar orbitals.", "spin_orbit_coupling": "Its shift is that of self-consistent two-component PBE0, in a triple-zeta basis with spin–orbit core potentials on heavy atoms. A light degenerate radical has its first-order lowering instead, and a free F, Cl or Br atom has its hydride's shift plus that lowering (an atom's from the DFT code's built-in PBE atom)."}, "check_against_measurements": "This kind of step is unchecked, as the check had no such case. On 16 measured enthalpies of reductive elimination (of H2, CH4, SiH4 or a halogen, mostly from groups 13 and 14), ωB97M-V is off by a mean of 11 kJ/mol (3.7%), and passes the marks that were set beforehand.", "check_of_the_search": "Of 139 random reactions that were searched again, with 2.5 times the effort and other random starts, 0 of 263 species and 2 of 32 saddles came out over 4 kJ/mol lower. The largest fall in a barrier was 41 kJ/mol (13%). The reaction enthalpies moved by a mean of 0.1 kJ/mol (0.04%). That leaves out 1 whose repeat hadn't ended.", "products_less_reactants": {"enthalpy_at_298_K_kJ_per_mol": {"ωB97M-V": 58.3, "PBE0-D3(BJ)": 66.9, "r²SCAN-D4": 63.1, "ωB97M(2)": 60.6, "CCSD(T)": 56.9}, "agreement": "The 5 values agree on its sign. They span 10 kJ/mol, or 17% of ωB97M-V's.", "its_parts_kJ_per_mol": {"ωB97M-V electronic energy": 68.1, "spin–orbit shift": 0.0, "PBE0-D3(BJ) zero-point energy": -12.0, "heating to 298 K": 2.2}, "PBE0-D3(BJ)_entropy_at_298_K_J_per_mol_K": 174, "ωB97M-V_Gibbs_energy_at_1_bar_kJ_per_mol": {"298 K": 6, "500 K": -31, "700 K": -69}, "D3(BJ)_dispersion's_part_of_PBE0's_value_kJ_per_mol": 10.9}, "barrier": {"path": "One step, in the reactant's spin, in which a hydrogen moves from the alkyl group's second carbon to the ligand's donor atom, whose bond to that group breaks. No other mechanism was searched, and one may be faster.", "search": "It's the lowest found in 24 tries with the learned potential OrbMol-v2, refined in PBE0-D3(BJ). Only the potential's own saddle, which lies close by, was followed downhill to both sides.", "check_against_measurements": "This kind of step is unchecked, as the check had no such case. A check on 9 measured activation energies (of β-hydride elimination from alkyls of B, Al and Ga, and of the decay of SiH4, Si2H6 and GeH4) missed its marks, as only 5 gave a saddle in PBE0. With ωB97M-V added for such saddles, 9 of the same cases give one, and ωB97M-V is off by a mean of 10 kJ/mol (6.3%), and most on Si2H6, whose saddle lies under its products. Its changes between like molecules are 83% off, and too few are clear for a verdict.", "from_the_separate_reactants_to_the_saddle_without_tunnelling": {"enthalpy_at_298_K_kJ_per_mol": {"ωB97M-V": 250.3, "PBE0-D3(BJ)": 242.9, "r²SCAN-D4": 235.6, "ωB97M(2)": 253.0, "CCSD(T)": 253.3}, "agreement": "The 5 values agree on its sign. They span 18 kJ/mol, or 7% of ωB97M-V's.", "its_parts_kJ_per_mol": {"ωB97M-V electronic energy": 269.3, "spin–orbit shift": 0.0, "PBE0-D3(BJ) zero-point energy": -19.3, "heating to 298 K": 0.4}, "PBE0-D3(BJ)_entropy_at_298_K_J_per_mol_K": 7, "ωB97M-V_Gibbs_energy_at_1_bar_kJ_per_mol": {"298 K": 248, "500 K": 247, "700 K": 245}, "D3(BJ)_dispersion's_part_of_PBE0's_value_kJ_per_mol": -0.5}, "saddle_in_PBE0-D3(BJ)": {"imaginary_wavenumber_cm⁻¹": 1311, "breaking": [{"bond": "C–H", "length_Å": 1.597, "order": 0.32}, {"bond": "O–C", "length_Å": 1.645, "order": 0.65}], "forming": [{"bond": "O–H", "length_Å": 1.111, "order": 0.51}], "moving_hydrogen's_intrinsic_charge_e": 0.34, "centre's_intrinsic_charge_e": 1.07, "atoms_Å": "In 0.000 0.000 0.000; C -1.731 1.247 0.209; H -2.341 0.934 1.055; H -1.422 2.283 0.346; H -2.334 1.182 -0.699; C 0.568 -2.003 0.497; H 1.650 -2.099 0.430; H 0.107 -2.696 -0.209; H 0.237 -2.264 1.502; C 0.462 2.433 -2.780; C 1.717 2.281 -1.966; C 2.921 1.826 -2.619; O 1.513 0.956 -1.013; H 0.360 1.595 -3.473; H -0.437 2.494 -2.163; H 0.526 3.350 -3.370; H 1.830 3.059 -1.212; H 2.850 1.605 -3.680; H 2.411 0.696 -1.613; H 3.859 2.273 -2.308"}}, "rates": {"method": "Transition-state theory for this one path, with no tunnelling or recrossing. It's capped where the step or its reverse would outrun the collisions of hard spheres 5 Å across. It's the forward rate alone, in the high-pressure limit, so a small molecule at a reactor's pressure can be far slower, and a surface far faster. The rates aren't checked against measurements, and an error of 10 kJ/mol changes one 8-fold at 300 °C. The methods share their entropies, whose error can be tenfold too, and isn't in the spread.", "200 °C": {"log10_of_the_rate_per_s": {"ωB97M-V": -14.3, "PBE0-D3(BJ)": -13.5, "r²SCAN-D4": -12.6, "ωB97M(2)": -14.6, "CCSD(T)": -14.6}, "spread_across_methods_in_powers_of_ten": 2.0, "in_ωB97M-V": {"set_by": "the saddle", "ΔH_kJ_per_mol": 251, "log10_of_the_prefactor_of_exp(−ΔH/RT)_per_s": 13.4}}, "300 °C": {"log10_of_the_rate_per_s": {"ωB97M-V": -9.4, "PBE0-D3(BJ)": -8.7, "r²SCAN-D4": -8.0, "ωB97M(2)": -9.6, "CCSD(T)": -9.6}, "spread_across_methods_in_powers_of_ten": 1.6, "in_ωB97M-V": {"set_by": "the saddle", "ΔH_kJ_per_mol": 251, "log10_of_the_prefactor_of_exp(−ΔH/RT)_per_s": 13.6}}, "400 °C": {"log10_of_the_rate_per_s": {"ωB97M-V": -5.9, "PBE0-D3(BJ)": -5.3, "r²SCAN-D4": -4.7, "ωB97M(2)": -6.1, "CCSD(T)": -6.1}, "spread_across_methods_in_powers_of_ten": 1.4, "in_ωB97M-V": {"set_by": "the saddle", "ΔH_kJ_per_mol": 252, "log10_of_the_prefactor_of_exp(−ΔH/RT)_per_s": 13.6}}}, "species": [{"species": "InMe2(OiPr)", "name": "isopropoxodimethylindium", "formula": "C5H13InO", "spin": "singlet", "starts_relaxed": {"by the learned potential": 32, "by DFT, until clearly higher": 2}, "in_PBE0-D3(BJ)": {"bonds_to_the_centre": [{"ligand": "Me", "count": 2, "distances_Å": {"In–C": 2.145}, "bond_order": 0.85, "relaxed_force_constant_N_per_m": 192, "ligand's_intrinsic_charge_e": -0.3}, {"ligand": "OiPr", "count": 1, "distances_Å": {"In–O": 2.009}, "bond_order": 0.75, "relaxed_force_constant_N_per_m": 260, "ligand's_intrinsic_charge_e": -0.51}], "angles_degrees": {"C–In–C": [139], "C–In–O": [108, 113]}, "centre's_charge_e": {"intrinsic": 1.1, "Bader": 1.39}, "dipole_moment_D": 2.29, "highest_filled_level_eV": -6.96, "orbital_gap_eV": 6.15, "zero_point_energy_kJ_per_mol": 441.5, "entropy_at_298_K_J_per_mol_K": 463, "strongest_harmonic_infrared_bands_[cm⁻¹,km/mol]": [[744, 83], [1012, 87], [1167, 103], [1191, 66], [2926, 60]], "atoms_Å": "In 0.000 0.000 0.000; C -1.378 1.549 0.552; H -1.833 1.351 1.521; H -0.859 2.506 0.583; H -2.169 1.611 -0.197; C 0.320 -2.076 0.388; H 1.169 -2.411 -0.205; H -0.562 -2.659 0.123; H 0.532 -2.240 1.445; C 0.541 2.106 -2.914; C 1.507 1.947 -1.750; C 2.935 2.238 -2.174; O 1.452 0.646 -1.230; H 0.782 1.382 -3.695; H -0.488 1.929 -2.589; H 0.590 3.111 -3.341; H 1.228 2.687 -0.980; H 3.240 1.535 -2.952; H 3.612 2.119 -1.327; H 3.036 3.254 -2.562"}}, {"species": "InMe2(OH)", "name": "hydroxodimethylindium", "formula": "C2H7InO", "spin": "singlet", "starts_relaxed": {"by the learned potential": 24, "by DFT, until clearly higher": 1}, "in_PBE0-D3(BJ)": {"bonds_to_the_centre": [{"ligand": "Me", "count": 1, "distances_Å": {"In–C": 2.148}, "bond_order": 0.84, "relaxed_force_constant_N_per_m": 192, "ligand's_intrinsic_charge_e": -0.31}, {"ligand": "Me", "count": 1, "distances_Å": {"In–C": 2.138}, "bond_order": 0.86, "relaxed_force_constant_N_per_m": 200, "ligand's_intrinsic_charge_e": -0.3}, {"ligand": "OH", "count": 1, "distances_Å": {"In–O": 2.01}, "bond_order": 0.78, "relaxed_force_constant_N_per_m": 268, "ligand's_intrinsic_charge_e": -0.52}], "angles_degrees": {"C–In–C": [138], "C–In–O": [109, 114]}, "centre's_charge_e": {"intrinsic": 1.13, "Bader": 1.39}, "dipole_moment_D": 2.46, "highest_filled_level_eV": -7.47, "orbital_gap_eV": 6.7, "zero_point_energy_kJ_per_mol": 220.1, "entropy_at_298_K_J_per_mol_K": 373, "strongest_harmonic_infrared_bands_[cm⁻¹,km/mol]": [[355, 80], [568, 105], [722, 42], [744, 40], [769, 87]], "atoms_Å": "In 0.000 0.000 0.000; C 0.606 -0.623 -1.964; H -0.047 -1.399 -2.360; H 1.626 -1.007 -1.922; H 0.592 0.234 -2.638; C -1.430 -0.590 1.475; H -1.963 0.295 1.820; H -2.142 -1.318 1.090; H -0.903 -1.023 2.327; O 1.038 1.571 0.703; H 1.707 1.903 0.105"}}, {"species": "propene", "name": "propene", "formula": "C3H6", "smiles": "C=CC", "spin": "singlet"}], "run_times": ["search over shapes, conformers and spins, with the learned potential OrbMol-v2, 3 runs (9 to 20 atoms): 18 to 149 s each on 4 vCPUs (AMD EPYC).", "PBE0-D3(BJ) relaxations and vibrations, in the DFT code (20 atoms): 286 s on 8 vCPUs (AMD EPYC).", "single points in four functionals, with PBE0's charges and bond orders, in the DFT code, 2 runs (20 atoms): 138 to 143 s each on 8 vCPUs (AMD EPYC).", "PBE0-D3(BJ) relaxations and vibrations, in the DFT code, 2 runs (9 to 11 atoms): 12 to 65 s each on 4 vCPUs (AMD EPYC).", "single points in four functionals, with PBE0's charges and bond orders, in the DFT code, 2 runs (9 to 11 atoms): 27 to 70 s each on 4 vCPUs (AMD EPYC).", "PBE0 single points without and with spin–orbit coupling, in the DFT code, 2 runs (20 atoms): 12 to 17 s each on 8 vCPUs (AMD EPYC).", "CCSD(T) in a triple-zeta basis, and MP2 in a quadruple-zeta one, in the DFT code, 3 runs (11 to 20 atoms): 15 to 417 s each on 16 vCPUs (AMD EPYC).", "PBE0 single points without and with spin–orbit coupling, in the DFT code, 2 runs (9 to 11 atoms): 4 to 7 s each on 4 vCPUs (AMD EPYC).", "CCSD(T) in a triple-zeta basis, and MP2 in a quadruple-zeta one, in the DFT code (9 atoms): 7 s on 8 vCPUs (AMD EPYC).", "search for the saddle point, with the learned potential OrbMol-v2 (20 atoms): 482 s on 4 vCPUs (AMD EPYC).", "PBE0-D3(BJ) saddle search and vibrations, in the DFT code (20 atoms): 168 s on 8 vCPUs (AMD EPYC)."]}